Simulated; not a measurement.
{"formula": "YTi6Ge4", "space_group": "R-3m", "property": "relaxed structure and formation energy", "method": {"name": "r²SCAN", "program": "dft", "known_error": "On alloys and other crystals with few anions or none in our tests, it missed measured formation enthalpies by 0.05 eV per atom and volumes by 1.5% on average. Its competing phases and elements may have used any of our builds. Put on one zero, their energies agreed within 0.13 meV per atom in nine of ten, but about one magnetic run in fifty ended in another state."}, "notes": ["A learned potential took the relaxation's first steps, and DFT finished it. No distortion of lower symmetry was looked for, except any that an order of spins or orbitals brings, so the crystal may be unstable against one.", "The hull is built from a list of measured and predicted phases of these elements, in the same method. Most of those were relaxed by a learned potential and then loosely by DFT, which in a few left the potential's cell as it was.", "In our tests the cohesive energies of 22 transition metals missed by 0.4 eV per atom on average, and a compound carries its elements' errors in proportion.", "The states at the Fermi level are averaged over about 0.1 eV.", "A label such as Ge1 counts that element's sites, in the structure's order.", "The formation energy is relative to hcp Y (ferromagnetic in r²SCAN, unlike the real metal; the moments lower that metal by about 40 meV per Y atom), ω-Ti (lower in r²SCAN than its usual form) and diamond Ge.", "Our list of phases has no other structure of this formula, so none was compared.", "r²SCAN can give a metal moments that are too large, or that the real one lacks, and can choose the wrong order."], "structure": {"cell": {"a": 5.583, "c": 21.337}, "sites": [["Y", "3a", 0, 0, 0], ["Ti", "18h", 0.1644, 0.8356, 0.4359], ["Ge", "6c", 0, 0, 0.1298], ["Ge", "6c", 0, 0, 0.3328]], "relaxed_in": "r²SCAN", "before_relaxation": {"source": "a calculated one from the Open Quantum Materials Database", "space_group": "R-3m", "cell": {"a": 5.524, "c": 21.481}, "sites": [["Y", "3a", 0, 0, 0], ["Ti", "18h", 0.1659, 0.8341, 0.4376], ["Ge", "6c", 0, 0, 0.1279], ["Ge", "6c", 0, 0, 0.333]]}}, "values": {"formation_energy_eV_per_atom": -0.667, "energy_above_hull_meV_per_atom": 100, "cohesive_energy_eV_per_atom": 5.01, "band_gap_eV": 0.0, "states_at_fermi_level_per_eV_per_atom": 0.66, "unenhanced_sommerfeld_coefficient_mJ_per_K2_per_mol_of_atoms": 1.56, "density_g_per_cm3": 5.76, "volume_Å3_per_atom": 17.46, "magnetic_order": "ferromagnetic", "kind_of_order_is_decided_in_this_method": true, "net_moment_μB_per_formula_unit": 6.15, "dimensions_of_bonding": 3, "is_polar": false, "nearest_neighbours_Å": {"Ti–Ge": 2.7, "Y–Ge": 2.77}, "neighbours": {"Y": "8 Ge (2 at 2.77 and 6 at 3.22 Å, the nearest two 180° apart) and 12 Ti at 3.55 Å", "Ti": "5 Ge at 2.70 to 2.85 Å, 6 Ti (2 at 2.75, 2 at 2.83 and 2 at 3.16 Å) and 2 Y at 3.55 Å", "Ge1": "9 Ti (3 at 2.70 and 6 at 2.85 Å) and 1 Y at 2.77 Å", "Ge2": "6 Ti (3 at 2.71 and 3 at 2.72 Å), 3 Y at 3.22 Å and 3 Ge at 3.22 Å"}, "lowest_mixture_of_other_formulas": [{"formula": "Ti5Ge3", "space_group": "P6_3/mcm", "share_of_atoms": 0.727, "formation_energy_eV_per_atom": -0.75, "structure_is_from": "the Materials Project"}, {"formula": "YTiGe", "space_group": "P4/nmm", "share_of_atoms": 0.273, "formation_energy_eV_per_atom": -0.813, "structure_is_from": "the Materials Project"}], "energy_above_that_mixture_meV_per_atom": 100}, "run_times": {"relaxation_and_ground_state": ["The learned potential PET-MAD, first guess at the structure, which DFT may not use (11 atoms): 11 s on 4 vCPUs (AMD EPYC).", "r²SCAN single point, 6 runs (11 atoms): from 6 s (245 k-points, light settings) to 17 s (245 k-points, spin-polarised, light settings) on 4 vCPUs (AMD EPYC), summing to 72 s.", "r²SCAN single point, 13 runs (spin-polarised): from 10 s (22 atoms, 121 k-points, light settings) to 2.0 min (22 atoms, 392 k-points) on 16 vCPUs (AMD EPYC), summing to 7.6 min.", "r²SCAN relaxation, 3 runs (spin-polarised): from 13 s (11 atoms, 196 k-points, 5 steps) to 68 s (22 atoms, 100 k-points, 6 steps) on 16 vCPUs (AMD EPYC), summing to 2.1 min.", "r²SCAN single point with band energies (11 atoms, 784 k-points, bands at 150 k-points, spin-polarised): 22 s on 16 vCPUs (AMD EPYC).", "Together these used 2.8 vCPU-hours."]}}